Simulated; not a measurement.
{"material": "amorphous SiO₂/largely crystalline HfO₂ with an oxide layer of 50% Dy and 50% Ta", "family": "dipole layers between amorphous silica and largely crystalline hafnia", "design": {"dopant": "Ta", "codopant": "Dy", "share": 50}, "added_cations_1e14_per_cm2": {"Dy": 3.63, "Ta": 3.63}, "method": "Learned potentials made this structure. NEP89 quenched the two films, and PET-MAD relaxed them, and then, with every mass set to 25 u, melted the middle of the stack at 5000 K, held it at 3200 K for 4.5 ps, cooled it to 1400 K in 9 ps and then to 100 K, and relaxed it. r²SCAN in our DFT code at 500 eV (PAW, Γ point, dipole correction) then relaxed it for up to 12 steps, towards 0.12 eV/Å. Atoms tagged 0 stayed where the potentials put them, and those tagged 2 moved as one body. The undoped stacks' and crystalline oxides' values were calculated beforehand in our DFT code, with the same PAW files. A threshold shift is the vacuum step of a blank, which is the same stack with a layer of HfO₂, less this stack's. The learned potential is poor for open 4f shells, so it melted Y in place of Dy, and only the DFT relaxation tells the two apart. There Dy is trivalent, with its 4f electrons held in the core, so their levels are left out of the gap.", "check_against_measurements": "This method missed its check: for six elements, differences between mean shifts were 0.32 V off, where 0.25 was allowed and predicting no change gives 0.44. That supports a large change's direction, and not its size. The other quantities are unchecked. Measured with Dy alone, in other stacks: about −0.25 V from a 1 nm cap, of which an unknown share reached the interface (Van Elshocht et al., Journal of Vacuum Science and Technology B 27, 209, 2009).", "limits": "There is no silicon channel, gate metal or fixed charge, and the layer was put at the interface by hand. The potentials have no explicit long-range electrostatics. PET-MAD's energies favour large dipoles more than r²SCAN's do, so it probably exaggerates differences between layers. The slab's free faces can set its gap. The melt's height is fixed by an assumed volume for each oxide, which the added thickness mostly repeats.", "note": "This is one small glass. Its step scatters from glass to glass by 0.6 to 1.2 V, depending on the layer, so only the mean of many is a prediction. A state's shares are as our DFT code divides it among the atoms, and another division would give other shares.", "caution": "Some of these results are doubtful; see the notes after them.", "zero_of_the_shifts": "The blank only adds HfO₂ to HfO₂, which should shift nothing, yet its vacuum step lies 0.26 ± 0.05 V from that of the stack with no layer, for an unknown cause. So the zero of these shifts is unsure by about that much, and those from the blank were mostly more negative than the measured ones. This layer's mean shift is negative from the blank and positive from the stack with no layer, so the calculation doesn't show which way it moves a threshold.", "threshold_shift_of_all_cells_V": {"mean": -0.116, "standard_error": 0.074, "cells": 128, "mean_from_the_stack_with_no_layer": 0.149}, "r2SCAN": {"vacuum_step_hafnia_less_silica_eV": -0.879, "slab_gap_eV": 4.29, "highest_filled_state_shares": {"Si": 0.0, "O": 0.96, "Hf": 0.04, "Ta": 0.0, "Dy": 0.0}, "lowest_empty_state_shares": {"Si": 0.0, "O": 0.34, "Hf": 0.11, "Ta": 0.53, "Dy": 0.02}, "threshold_shift_V": -0.387, "largest_force_left_eV_per_angstrom": 0.092, "dopants": {"Dy": {"effective_coordination_number": 5.52, "oxygen_bond_angstrom": 2.276, "share_of_its_oxygens_on_Si": 0.42, "share_of_its_oxygens_on_Hf": 0.42}, "Ta": {"effective_coordination_number": 4.5, "oxygen_bond_angstrom": 1.918, "share_of_its_oxygens_on_Si": 0.16, "share_of_its_oxygens_on_Hf": 0.63}}, "Si_O_Si_bridges": 43, "oxygens_on_one_Si": 10, "O_O_bonds": 0}, "structure_from_the_learned_potentials": {"cell_angstrom": [10.5, 10.5, 30.0], "elements": "Si O Si O O O O O O Si O O Si O O O Si O O O Si O O O Si O O O O O Si O Si Si Si Si Si Si O O O O O Si Si O O O Si O O Si O Si Si O O Si O Si O O O O Si O O O O O Si O O O O Hf O O O O Hf O O Hf O Hf Hf O O O O O Hf O Hf O Hf O Hf Hf Hf O Hf O Hf O Hf O Hf O O Hf O O Hf O Hf O O O O O O Hf Hf Hf Hf O O O O Hf O O O O O O O O O Hf O O O O Ta O Dy O O O O Dy O O O O O Dy O Ta Dy O Ta Ta O O", "tags": "110101100111101110000000111110101111000111001001001010011001101110010001122221121222121211112112111212122211222112112211121112211222222211112212111111111111111111111111", "positions_angstrom": [[9.43, 4.001, 12.998], [8.784, 2.479, 13.136], [9.562, 9.841, 6.718], [0.083, 7.327, 12.462], [8.583, 8.67, 6.11], [9.834, 3.978, 11.363], [10.128, 1.476, 10.06], [3.155, 3.699, 8.273], [9.185, 4.072, 6.013], [3.62, 5.87, 11.656], [1.92, 0.07, 10.154], [7.246, 5.153, 17.034], [7.436, 7.475, 9.926], [2.905, 9.26, 8.006], [3.912, 8.935, 10.202], [5.768, 3.59, 9.917], [2.458, 9.139, 9.58], [1.441, 1.63, 7.709], [7.373, 2.01, 6.193], [2.531, 6.176, 7.723], [7.741, 3.559, 6.644], [5.068, 5.57, 8.003], [2.299, 7.861, 5.782], [6.284, 1.317, 8.464], [0.58, 0.462, 10.942], [1.49, 3.262, 10.032], [8.994, 7.701, 10.377], [4.955, 5.017, 11.933], [7.427, 9.292, 13.306], [8.574, 0.166, 7.735], [6.192, 10.245, 13.456], [7.752, 3.458, 8.3], [4.854, 8.568, 11.44], [6.868, 2.547, 9.338], [6.237, 4.699, 11.025], [7.45, 2.303, 12.228], [7.122, 0.737, 7.208], [2.515, 6.272, 6.105], [0.587, 4.054, 7.728], [10.275, 9.708, 11.47], [6.459, 1.301, 12.979], [3.405, 5.772, 10.059], [2.121, 0.061, 5.805], [1.067, 1.28, 6.14], [2.862, 5.14, 16.415], [4.037, 5.784, 5.628], [10.129, 0.573, 5.805], [1.265, 8.088, 10.07], [3.575, 5.255, 8.557], [0.416, 9.106, 7.23], [7.086, 3.885, 12.128], [7.108, 8.424, 6.809], [7.583, 7.725, 17.251], [5.492, 5.781, 6.442], [1.964, 9.177, 6.68], [6.338, 8.263, 10.834], [4.027, 7.355, 12.151], [1.657, 3.068, 8.445], [7.347, 8.009, 8.368], [0.211, 2.766, 10.861], [7.034, 5.909, 10.28], [6.373, 9.893, 6.65], [2.418, 5.217, 12.481], [0.973, 1.73, 12.006], [10.431, 8.114, 11.078], [0.985, 2.749, 5.431], [1.237, 5.369, 5.557], [7.589, 1.89, 10.648], [6.233, 7.219, 6.176], [6.572, 4.59, 6.116], [0.334, 4.105, 6.128], [4.453, 5.301, 16.61], [10.045, 9.405, 14.541], [2.409, 8.196, 22.749], [0.646, 3.262, 24.564], [4.158, 7.082, 23.036], [5.904, 5.676, 22.55], [0.746, 9.74, 20.599], [6.743, 0.853, 18.507], [7.662, 0.456, 24.501], [5.877, 0.436, 20.362], [4.154, 3.266, 24.562], [0.653, 0.453, 24.507], [4.152, 1.831, 23.037], [6.214, 9.112, 19.523], [0.658, 7.079, 23.042], [9.401, 5.524, 20.476], [7.65, 3.265, 24.56], [7.68, 1.332, 20.936], [9.71, 6.735, 18.85], [2.618, 9.463, 18.746], [5.8, 3.552, 18.993], [9.401, 4.415, 24.137], [9.837, 6.744, 15.508], [6.1, 5.24, 20.295], [2.397, 0.419, 22.552], [0.574, 8.255, 19.312], [7.645, 6.58, 20.958], [9.588, 0.654, 20.468], [2.4, 4.414, 24.137], [2.414, 0.397, 20.365], [5.902, 2.947, 22.742], [2.584, 8.493, 16.9], [4.151, 5.706, 24.503], [0.648, 1.829, 23.035], [4.165, 8.514, 24.564], [7.689, 9.578, 18.047], [0.614, 6.942, 20.957], [5.903, 4.416, 24.131], [7.658, 8.515, 24.562], [5.909, 8.199, 22.74], [4.383, 8.161, 19.439], [0.664, 4.463, 19.952], [9.401, 5.675, 22.556], [2.262, 5.628, 20.403], [2.094, 9.911, 15.699], [9.411, 9.667, 24.133], [9.412, 8.197, 22.748], [5.642, 6.497, 18.892], [0.726, 1.659, 21.018], [2.398, 4.425, 15.078], [0.663, 8.512, 24.569], [7.985, 4.332, 19.817], [3.89, 3.007, 18.85], [9.015, 6.077, 17.106], [7.654, 1.831, 23.031], [5.911, 9.664, 24.132], [9.139, 9.468, 19.376], [4.133, 9.765, 20.711], [5.906, 0.422, 22.55], [7.649, 5.708, 24.509], [7.658, 7.082, 23.036], [4.155, 0.456, 24.505], [2.399, 2.943, 22.752], [9.407, 0.422, 22.546], [2.395, 5.671, 22.554], [2.301, 7.037, 18.909], [6.442, 6.949, 15.023], [4.053, 6.935, 20.959], [6.722, 2.58, 15.963], [0.652, 5.704, 24.514], [2.41, 9.664, 24.137], [9.68, 1.964, 18.844], [9.4, 2.949, 22.744], [3.867, 4.482, 20.25], [2.357, 4.172, 17.69], [5.932, 6.576, 16.72], [8.879, 0.008, 16.767], [7.625, 2.943, 17.97], [0.353, 3.876, 13.766], [4.946, 9.75, 12.523], [4.566, 8.094, 17.227], [2.188, 6.634, 16.13], [2.397, 3.146, 13.378], [0.471, 8.755, 17.307], [9.851, 4.192, 17.338], [4.123, 2.325, 14.297], [8.885, 5.428, 13.425], [0.58, 1.709, 16.474], [8.486, 7.595, 13.934], [2.073, 1.883, 18.908], [0.122, 10.211, 16.014], [0.896, 6.004, 14.089], [4.278, 1.798, 17.244], [0.607, 2.843, 17.94], [5.194, 1.663, 15.634], [5.672, 10.41, 15.016], [4.207, 1.73, 20.532]]}, "structure_after_r2SCAN": {"cell_angstrom": [10.5, 10.5, 30.0], "elements": "Si O Si O O O O O O Si O O Si O O O Si O O O Si O O O Si O O O O O Si O Si Si Si Si Si Si O O O O O Si Si O O O Si O O Si O Si Si O O Si O Si O O O O Si O O O O O Si O O O O Hf O O O O Hf O O Hf O Hf Hf O O O O O Hf O Hf O Hf O Hf Hf Hf O Hf O Hf O Hf O Hf O O Hf O O Hf O Hf O O O O O O Hf Hf Hf Hf O O O O Hf O O O O O O O O O Hf O O O O Ta O Dy O O O O Dy O O O O O Dy O Ta Dy O Ta Ta O O", "tags": "110101100111101110000000111110101111000111001001001010011001101110010001122221121222121211112112111212122211222112112211121112211222222211112212111111111111111111111111", "positions_angstrom": [[9.534, 4.085, 13.073], [8.87, 2.562, 13.131], [9.562, 9.841, 6.718], [0.176, 7.378, 12.471], [8.583, 8.67, 6.11], [9.968, 4.086, 11.445], [10.145, 1.557, 10.169], [3.155, 3.699, 8.273], [9.185, 4.072, 6.013], [3.69, 5.916, 11.646], [1.925, 0.149, 10.121], [7.541, 5.298, 16.992], [7.494, 7.506, 9.927], [2.905, 9.26, 8.006], [3.964, 9.094, 10.224], [5.795, 3.624, 9.932], [2.497, 9.215, 9.592], [1.441, 1.63, 7.709], [7.373, 2.01, 6.193], [2.531, 6.176, 7.723], [7.741, 3.559, 6.644], [5.068, 5.57, 8.003], [2.299, 7.861, 5.782], [6.284, 1.317, 8.464], [0.632, 0.531, 10.992], [1.517, 3.299, 10.024], [9.039, 7.806, 10.396], [5.124, 5.24, 11.885], [7.595, 9.415, 13.281], [8.574, 0.166, 7.735], [6.322, 10.313, 13.461], [7.752, 3.458, 8.3], [4.883, 8.62, 11.452], [6.868, 2.554, 9.341], [6.344, 4.763, 10.98], [7.538, 2.376, 12.218], [7.122, 0.737, 7.208], [2.515, 6.272, 6.105], [0.587, 4.054, 7.728], [10.359, 9.761, 11.526], [6.542, 1.383, 12.982], [3.411, 5.771, 10.062], [2.121, 0.061, 5.805], [1.067, 1.28, 6.14], [3.133, 5.31, 16.406], [4.037, 5.784, 5.628], [10.129, 0.573, 5.805], [1.319, 8.15, 10.078], [3.575, 5.255, 8.557], [0.416, 9.106, 7.23], [7.171, 3.951, 12.097], [7.108, 8.424, 6.809], [7.893, 7.887, 17.209], [5.492, 5.781, 6.442], [1.964, 9.177, 6.68], [6.34, 8.212, 10.841], [3.954, 7.446, 12.115], [1.657, 3.068, 8.445], [7.347, 8.009, 8.368], [0.293, 2.84, 10.937], [7.191, 5.911, 10.198], [6.373, 9.893, 6.65], [2.57, 5.174, 12.517], [1.078, 1.79, 12.052], [10.496, 8.176, 11.094], [0.985, 2.749, 5.431], [1.237, 5.369, 5.557], [7.615, 1.923, 10.644], [6.233, 7.219, 6.176], [6.572, 4.59, 6.116], [0.334, 4.105, 6.128], [4.739, 5.464, 16.489], [10.274, 9.558, 14.554], [2.788, 8.328, 22.728], [1.025, 3.394, 24.543], [4.537, 7.214, 23.015], [6.283, 5.808, 22.529], [1.12, 9.894, 20.556], [7.079, 1.01, 18.49], [8.041, 0.588, 24.48], [6.24, 0.575, 20.35], [4.533, 3.398, 24.541], [1.032, 0.585, 24.486], [4.531, 1.963, 23.016], [6.568, 9.26, 19.5], [1.037, 7.211, 23.021], [9.769, 5.674, 20.452], [8.029, 3.397, 24.539], [8.05, 1.476, 20.916], [10.047, 6.905, 18.832], [3.0, 9.652, 18.688], [6.167, 3.714, 18.976], [9.779, 4.547, 24.116], [10.093, 6.897, 15.511], [6.466, 5.414, 20.26], [2.775, 0.551, 22.531], [0.912, 8.404, 19.292], [8.01, 6.728, 20.933], [9.955, 0.808, 20.448], [2.779, 4.546, 24.116], [2.781, 0.549, 20.326], [6.281, 3.079, 22.721], [2.908, 8.674, 16.854], [4.53, 5.838, 24.482], [1.027, 1.961, 23.014], [4.543, 8.646, 24.543], [8.024, 9.724, 18.045], [0.985, 7.096, 20.931], [6.282, 4.548, 24.11], [8.037, 8.647, 24.541], [6.288, 8.331, 22.72], [4.722, 8.323, 19.405], [1.03, 4.625, 19.937], [9.78, 5.807, 22.536], [2.632, 5.788, 20.371], [2.386, 10.073, 15.633], [9.79, 9.799, 24.112], [9.79, 8.329, 22.728], [5.98, 6.645, 18.842], [1.1, 1.8, 20.994], [2.512, 4.526, 15.163], [1.042, 8.644, 24.548], [8.358, 4.53, 19.721], [4.26, 3.175, 18.835], [9.303, 6.22, 17.116], [8.032, 1.963, 23.01], [6.29, 9.796, 24.111], [9.481, 9.626, 19.364], [4.487, 9.905, 20.692], [6.284, 0.554, 22.529], [8.028, 5.84, 24.488], [8.037, 7.214, 23.016], [4.534, 0.588, 24.485], [2.778, 3.075, 22.731], [9.786, 0.554, 22.525], [2.773, 5.803, 22.533], [2.661, 7.221, 18.886], [6.724, 7.112, 14.979], [4.432, 7.083, 20.924], [7.092, 2.697, 15.892], [1.031, 5.836, 24.493], [2.788, 9.796, 24.117], [10.04, 2.136, 18.836], [9.779, 3.081, 22.723], [4.23, 4.634, 20.234], [2.712, 4.386, 17.736], [6.224, 6.722, 16.674], [9.213, 0.211, 16.793], [7.966, 3.08, 17.918], [0.456, 3.942, 13.848], [5.064, 9.761, 12.569], [4.887, 8.232, 17.182], [2.478, 6.803, 16.099], [2.515, 3.176, 13.515], [0.806, 8.943, 17.29], [10.21, 4.37, 17.328], [4.416, 2.637, 14.291], [8.99, 5.508, 13.502], [0.93, 1.876, 16.463], [8.712, 7.74, 13.948], [2.439, 2.058, 18.887], [0.417, 10.375, 15.994], [1.064, 6.061, 14.12], [4.626, 2.037, 17.166], [0.958, 3.016, 17.934], [5.514, 1.869, 15.554], [5.827, 10.543, 15.018], [4.583, 1.873, 20.489]]}, "notes_on_the_results": {"known_limit": "Where our DFT code holds a lanthanide's 4f shell in the core, it uses pslibrary's PAW files with an added f projector. That projector was set by agreement with VASP, so a repeat in VASP isn't wholly independent. "}, "run_times": ["melt and quench of 2 cells with the learned potential PET-MAD, 64 runs (168 atoms): 2,017 to 6,355 s each on 4 vCPUs (AMD EPYC, Intel Xeon).", "r²SCAN relaxation in our DFT code, 128 runs (168 atoms): 111 to 1,017 s each on 16 vCPUs (AMD EPYC, Intel Xeon).", "HSE06 single point in our DFT code, 4 runs (168 atoms): 610 to 1,222 s each on 16 vCPUs (AMD EPYC, Intel Xeon)."]}